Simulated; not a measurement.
{"formula": "Hf2RhAu", "space_group": "P4/mmm", "property": "plasma frequency and Fermi velocity", "method": {"name": "r²SCAN", "program": "The DFT code and BoltzTraP2 26.3.1", "known_error": "In our tests on 28 metals, its plasma frequencies missed the measured ones by 13% in the median and were mostly too high, most of all in the magnets Fe and FeSn, at 1.7 and 2.6 times the measured."}, "notes": ["BoltzTraP2 interpolated the bands from 252 irreducible k-points. The sums over the Fermi surface are at 300 K, without spin–orbit coupling. The plasma frequency is Drude's, unscreened. All electrons are taken to have one mean free path λ, which isn't calculated. Correlations that make electrons heavier are left out."], "values": {"plasma_frequency_eV": 5.7, "rms_fermi_velocity_1e5_m_per_s": 5.5, "resistivity_times_mean_free_path_1e-16_ohm_m2": 8.53, "lowest_plasma_frequency_eV": 3.89, "highest_plasma_frequency_eV": 6.42, "resistivity_times_mean_free_path_along_best_axis_1e-16_ohm_m2": 6.83, "resistivity_times_mean_free_path_along_worst_axis_1e-16_ohm_m2": 17.1}, "structure": {"cell": {"a": 3.22, "c": 7.061}, "sites": [["Hf", "2g", 0, 0, 0.2339], ["Rh", "1c", 0.5, 0.5, 0], ["Au", "1d", 0.5, 0.5, 0.5]], "relaxed_in": "r²SCAN", "starting_structure": "a calculated one from the Alexandria database"}, "ground_state": {"method": "r²SCAN", "program": "dft", "energy_above_hull_meV_per_atom": 120, "magnetic_order": "none"}, "notes_on_the_results": {"notes": ["The plasma frequency is 6.42 eV in the ab plane and 3.89 along c, with a root mean square of 5.70. On their own k-mesh, these sums have 0.75 states per eV and atom at the Fermi level.", "The resistivity times λ is 6.83 × 10⁻¹⁶ Ω m² in the ab plane and 17.1 along c, with a harmonic mean of 8.53.", "The remaining notes are on the crystal's structure and ground state.", "The crystal lies 120 meV per atom above another structure of this formula, one built by analogy with a form of Hf₂RhPd, in space group C2/m."]}, "run_times": {"this_property": ["r²SCAN single point with band energies, 3 runs (4 atoms, 576 k-points): from 14 s (bands at 105 k-points) to 30 s (bands at 320 k-points) on 4 vCPUs (Intel Xeon), summing to 69 s.", "BoltzTraP2, band interpolation and Boltzmann transport, 2 runs (4 atoms, 4 bands): 6 s (105 irreducible k-points) and 6 s (252 irreducible k-points) on 4 vCPUs (AMD EPYC).", "Together these used 5.4 vCPU-minutes."]}}